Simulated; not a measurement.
{"formula": "NbV4Ru5", "space_group": "P4/mmm", "property": "electric field gradients and quadrupole couplings", "method": {"name": "r²SCAN", "program": "dft", "known_error": "In our tests on 74 crystals, none a known magnet or with a U, 83 quadrupole couplings lay typically 10% from the measured ones, but small ones can be far off, and in four salts with nearly degenerate d orbitals Fe's Mössbauer splittings were mostly 1.6 to 3 times too large."}, "notes": ["The gradients are for atoms at rest. Vzz is the tensor's principal value of largest size. A coupling is the size of eQVzz/h, for the isotope's tabulated quadrupole moment Q (Stone, IAEA, INDC(NDS)-0833, 2021). A site's number counts its element's sites in the structure's order.", "The gradients are those of the magnetic state, whose order, uneven filling of the orbitals or slight distortion can give a site a gradient or an asymmetry that the structure's symmetry forbids. Where it makes a site's atoms differ, the largest is given. An NQR line leaves out the hyperfine field of that order, which would split it.", "The remaining notes are on the crystal's structure and ground state.", "r²SCAN can give a metal moments that are too large, or that the real one lacks, and can choose the wrong order."], "caution": "The crystal's structure or ground state is in some doubt; see the notes after the results.", "values": {"sites": {"Nb": {"Vzz_1e21_V_per_m2": -2.54, "asymmetry": 0.0, "Vzz_axis": "along c", "isotope": "93Nb", "quadrupole_coupling_size_MHz": 19.7, "highest_NQR_line_MHz": 3.28}, "V1": {"Vzz_1e21_V_per_m2": 1.0, "asymmetry": 0.0, "isotope": "51V", "quadrupole_coupling_size_MHz": 1.26, "highest_NQR_line_MHz": 0.269}, "V2": {"Vzz_1e21_V_per_m2": 0.38, "asymmetry": 0.0, "isotope": "51V", "quadrupole_coupling_size_MHz": 0.475, "highest_NQR_line_MHz": 0.102}, "Ru1": {"Vzz_1e21_V_per_m2": 2.41, "asymmetry": 0.0, "isotope": "101Ru", "quadrupole_coupling_size_MHz": 26.9, "highest_NQR_line_MHz": 8.06}, "Ru2": {"Vzz_1e21_V_per_m2": -5.05, "asymmetry": 0.0, "isotope": "101Ru", "quadrupole_coupling_size_MHz": 56.1, "highest_NQR_line_MHz": 16.8}, "Ru3": {"Vzz_1e21_V_per_m2": 1.09, "asymmetry": 0.0, "isotope": "101Ru", "quadrupole_coupling_size_MHz": 12.1, "highest_NQR_line_MHz": 3.63}}}, "structure": {"cell": {"a": 2.954, "c": 15.935}, "sites": [["Nb", "1a", 0, 0, 0], ["V", "2g", 0, 0, 0.2096], ["V", "2g", 0, 0, 0.404], ["Ru", "1d", 0.5, 0.5, 0.5], ["Ru", "2h", 0.5, 0.5, 0.1258], ["Ru", "2h", 0.5, 0.5, 0.3107]], "relaxed_in": "r²SCAN", "starting_structure": "a calculated one from the Open Quantum Materials Database"}, "ground_state": {"method": "r²SCAN", "program": "dft", "energy_above_hull_meV_per_atom": 23, "magnetic_order": "antiferromagnetic", "kind_of_order_is_decided_in_this_method": false}, "notes_on_the_results": {"notes": ["By Löwdin's projections, Nb's d orbitals hold 4.23 electrons, and dxy + dx²−y² − (dxz + dyz)/2 − dz² is +0.05, with z along the axis of Vzz. These counts move charge from anions to cations, so they compare only between sites with like neighbours, and to about 0.03 electron. A positive imbalance makes Vzz more positive, but uneven p orbitals, which aren't counted, often outweigh it.", "At V1, V2, Ru1, Ru2 and Ru3, a coarser mesh of k-points may change the gradient by up to a quarter, or by 0.04 × 10²¹ V/m² where it is small.", "The remaining notes are on the crystal's structure and ground state.", "The magnetic order is undecided, since the lowest states are too close to rank with confidence."]}, "run_times": {"this_property": ["r²SCAN single point with electric field gradients, 2 runs (20 atoms, spin-polarised): 63 s (324 k-points) and 2.4 min (676 k-points) on 16 vCPUs (AMD EPYC).", "r²SCAN single point (20 atoms, 338 k-points, spin-polarised): 64 s on 16 vCPUs (AMD EPYC).", "Together these used 73 vCPU-minutes."]}}